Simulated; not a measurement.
{"formula": "YNiSi3", "space_group": "I4mm", "property": "Bader charges", "method": {"name": "r²SCAN, with Bader's analysis of the density", "program": "our DFT code", "known_error": "In our tests on over 100 crystals, our DFT code's and VASP's mean charges of an element differed by 0.01 e in the median, and by about 0.3 e at most, in perchlorates, where our DFT code's match a calculation with all the electrons."}, "notes": ["Sites are numbered by element in the order of the structure's list, and are given only where an element's atoms differ by 0.05 e or more.", "A Bader charge is not an oxidation state: in a salt it's usually smaller, and in an alloy it also counts how the atoms share the space.", "Our own script averages the atoms' charges, and gives any maximum of the density on a bond between two like atoms of a non-metal or metalloid to those atoms.", "Electrons between the atoms, as in an electride, count as an atom's unless the density has a maximum there."], "structure": {"cell": {"a": 4.105, "c": 9.313}, "sites": [["Y", "2a", 0, 0, 0], ["Ni", "2a", 0, 0, 0.3499], ["Si", "2a", 0, 0, 0.5904], ["Si", "4b", 0, 0.5, 0.2429]], "relaxed_in": "r²SCAN", "starting_structure": "a calculated one from the Open Quantum Materials Database"}, "values": {"mean_charges_e": {"Y": 1.72, "Ni": -0.99, "Si": -0.24}, "charges_of_unlike_sites_e": {"Si1": -0.55, "Si2": -0.09}, "mean_basin_volumes_Å3": {"Y": 14.6, "Ni": 15.2, "Si": 16.2}}, "ground_state": {"method": "r²SCAN", "program": "our DFT code", "energy_above_hull_meV_per_atom": 98, "magnetic_order": "none"}, "notes_on_the_results": {"notes": ["The remaining notes are on the crystal's structure and ground state.", "The crystal lies 98 meV per atom above another structure of this formula, one from the Materials Project in space group Cmmm."]}, "run_times": {"this_property": ["Our DFT code, r²SCAN single point with Bader charges (5 atoms, 1,152 k-points): 33 s on 4 vCPUs (Intel Xeon)."]}}